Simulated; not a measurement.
{"formula": "Sr6MgCu", "space_group": "Amm2", "property": "electric field gradients and quadrupole couplings", "method": {"name": "r²SCAN", "program": "dft", "known_error": "These runs use the DFT code's usual PAW data, as the ground state did."}, "notes": ["The gradients are for atoms at rest. Vzz is the tensor's principal value of largest size. A coupling is the size of eQVzz/h, for the isotope's tabulated quadrupole moment Q (Stone, IAEA, INDC(NDS)-0833, 2021). A site's number counts its element's sites in the structure's order.", "The gradients are those of the magnetic state, whose order, uneven filling of the orbitals or slight distortion can give a site a gradient or an asymmetry that the structure's symmetry forbids. Where it makes a site's atoms differ, the largest is given. An NQR line leaves out the hyperfine field of that order, which would split it.", "The remaining notes are on the crystal's structure and ground state.", "r²SCAN can give a metal moments that are too large, or that the real one lacks, and can choose the wrong order."], "caution": "Some of these results are doubtful; see the notes after them.", "values": {"sites": {"Sr1": {"Vzz_1e21_V_per_m2": -0.91, "asymmetry": 0.31, "isotope": "87Sr", "quadrupole_coupling_size_MHz": 6.68, "highest_NQR_line_MHz": 1.11}, "Sr2": {"Vzz_1e21_V_per_m2": -1.03, "asymmetry": 0.25, "isotope": "87Sr", "quadrupole_coupling_size_MHz": 7.63, "highest_NQR_line_MHz": 1.26}, "Sr3": {"Vzz_1e21_V_per_m2": 3.15, "asymmetry": 0.62, "isotope": "87Sr", "quadrupole_coupling_size_MHz": 23.2, "highest_NQR_line_MHz": 3.74}, "Sr4": {"Vzz_1e21_V_per_m2": 2.34, "asymmetry": 0.29, "isotope": "87Sr", "quadrupole_coupling_size_MHz": 17.2, "highest_NQR_line_MHz": 2.85}, "Mg": {"Vzz_1e21_V_per_m2": 1.11, "asymmetry": 0.24, "isotope": "25Mg", "quadrupole_coupling_size_MHz": 5.35, "highest_NQR_line_MHz": 1.59}, "Cu": {"Vzz_1e21_V_per_m2": 2.16, "asymmetry": 0.04, "Vzz_axis": "along b", "isotope": "63Cu", "quadrupole_coupling_size_MHz": 11.5, "highest_NQR_line_MHz": 5.75}}}, "structure": {"cell": {"a": 4.375, "b": 12.162, "c": 13.84}, "sites": [["Sr", "2a", 0, 0, 0], ["Sr", "2b", 0.5, 0, 0.2586], ["Sr", "4d", 0, 0.1668, 0.7221], ["Sr", "4e", 0.5, 0.222, 0.4778], ["Mg", "2a", 0, 0, 0.4934], ["Cu", "2b", 0.5, 0, 0.6061]], "relaxed_in": "r²SCAN", "starting_structure": "a calculated one from the Alexandria database"}, "ground_state": {"method": "r²SCAN", "program": "dft", "energy_above_hull_meV_per_atom": null, "magnetic_order": "ferromagnetic", "kind_of_order_is_decided_in_this_method": false}, "notes_on_the_results": {"notes": ["At Sr1, Sr2, Sr3, Sr4 and Mg, a coarser mesh of k-points may change the gradient by up to a quarter, or by 0.04 × 10²¹ V/m² where it is small.", "The remaining notes are on the crystal's structure and ground state.", "The magnetic order is undecided, since no order with opposed spins was tried.", "We don't give the energy above the hull, which is in doubt."]}, "run_times": {"this_property": ["r²SCAN single point with electric field gradients (8 atoms, 1,078 k-points, spin-polarised): 14 min on 16 vCPUs (Intel Xeon).", "r²SCAN single point with electric field gradients on a coarser k-mesh as a check (8 atoms, 528 k-points, spin-polarised): 15 min on 4 vCPUs (Intel Xeon).", "Together these used 4.6 vCPU-hours."]}}